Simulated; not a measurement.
{"fragment": "Cp", "formula": "C5H5", "covered_by": "Si*, 16 in the cell, or 15.3 a nm²", "abbreviations": {"Cp": "cyclopentadienyl, C5H5"}, "face": "δ-Ni₂Si(100)", "about": "Part of a network of reactions for the thermal atomic layer deposition of Ni2Si on itself. The slab was cut from the crystal at rev-vdW-DF2's lattice (a = 5.016, b = 3.715, c = 7.040 Å), and is 6.9 Å thick, with its lowest 44% of atoms held and Ni outermost. In rev-vdW-DF2 it had the lowest surface energy, by only 1 to 3%, of 57 endings of 9 low-index faces that aren't polar, each in its smallest cell, at chemical potentials midway between those of the film's equilibria with its two neighbouring solids. In rev-vdW-DF2's tests of this slab with Cl, CO and an adatom, a finer k-mesh than the energies' moved an energy of adsorption by up to 0.007 eV (0.5%), a wider cell (where the site was the same) by 0.009 eV (0.7%), and more held layers by 0.07 eV (5.0%), where the percentages are of those energies' mean size. The film is taken to be this form of the crystal, though it may grow in another, or be amorphous.", "method": "Plane-wave PAW DFT in our DFT code. rev-vdW-DF2 made the structures and vibrations, from starts that learned potentials proposed, and r²SCAN+rVV10, optB88-vdW and RPBE are single points on those structures. optB88-vdW is close kin to rev-vdW-DF2, so their agreement shows little. RPBE has no dispersion, so it binds large fragments too weakly, to the slab and to each other. A star marks what is adsorbed. Energies are electronic, with no zero-point energy unless they say so. PET-MAD ran with D3 dispersion. The slab is Ni48Si24, with its lowest 32 atoms held, in a cell of 1.05 nm² by 27.5 Å, with a dipole correction. Its k-mesh is 2×2 shifted for structures and 3×3 for energies, which are extrapolated from a Gaussian smearing of 0.2 eV. Each energy had a search for lower electronic states. rev-vdW-DF2's also tested for a magnet, and the other methods have spin only where it found one. In a bond or a structure the slab's atoms are marked (s) and the layer's (l), and z is from the slab's highest atom under the layer alone. Atoms count as bonded within 1.22 times the sum of their covalent radii plus 0.1 Å, and hollows of different stacking aren't told apart. Wavenumbers are with the slab held still, so by the reduced mass the stretch of a bond to one of its atoms is too low, by up to about half where that atom is much the lighter. The layer is held still too, so the stretch of a heavy atom's bond to one of its light atoms can be several times too low. The layer serves as the surface. Its atoms stay near their places in the lowest arrangement found in which all touch the slab, and none of the slab's moves by over about 1.8 Å. Each energy is taken against that layer alone. Whatever the equation names is added to the whole layer. Whether such a layer would form, or last at a process's temperature, isn't tested here.", "the_layer_alone_in_rev-vdW-DF2": {"copies_by_their_bonds": {"Si to 3 Ni and 2 Si": 5, "Si to 1 Ni": 4, "Si to 2 Ni": 3, "Si to 2 Ni and 1 Si": 2, "Si to 3 Ni and 3 Si": 1, "Si to 3 Ni": 1}, "contacts_of_bonding_length_between_copies": {"Si–Si": 23}}, "known_errors": ["Against 9 binding energies of H, O and small molecules on Ru, Rh and Ir, derived from measurements, the mean absolute error was 0.33 eV (29% of the mean size) in rev-vdW-DF2, 0.49 (43%) in r²SCAN+rVV10, 0.33 (29%) in optB88-vdW and 0.29 (25%) in RPBE. In rev-vdW-DF2, all of them were too strong. RPBE's error is mostly that of NH₃ and two alkanes, which it binds too weakly or not at all. In rev-vdW-DF2, 7 differences between them of over 0.2 eV (0.61 on average) were 25% off, and 100% had the right sign. So rev-vdW-DF2 missed our pass mark (0.2 eV and 25%, with differences under 50% off and 85% right in sign). Trends between faces are barely tested. No measured case had a halogen, a precursor or a large ligand, or was on Mo or a compound.", "That check is of clean faces. Among spectators only two values were checked, water's binding among O on Ru and CO's barrier to burning among O on Rh (with 0.44 of a layer, against the measured 0.5), and the mean absolute error was 0.18 eV (20% of the mean size) in rev-vdW-DF2, 0.33 (37%) in r²SCAN+rVV10, 0.18 (21%) in optB88-vdW and 0.27 (30%) in RPBE. These are too few for a pass.", "A lower arrangement may exist. A fragment that is no step's reactant has seldom had such a start.", "Of 161 random states and tops on covered faces, a search twice as long from another seed found one lower by over 0.1 eV for 29 (18%), by 1.12 eV at most, and only a higher one for 25. It found one for 1 of the 2 that had none.", "In 14 random cases with no spin in the narrower cells, VASP's r²SCAN+rVV10 gave the saddles' heights over their two ends within 0.008 eV of this program's on average (1.0% of their mean size), and 0.04 eV at worst."], "search": "The learned potential PET-MAD relaxed 112 starts, and then 96 changes to the lowest. Another learned potential relaxed the lowest again, with more starts. DFT relaxed 5 of the proposed structures.", "reaction": "5 CH4(g) → (Cp)* + 7.5 H2(g)", "its_energy_eV": {"covered": {"rev-vdW-DF2": 5.22, "r²SCAN+rVV10": 6.03, "optB88-vdW": 5.02, "RPBE": 6.79, "range": "1.77 eV, 31% of their mean size (1.01 eV without RPBE)", "signs": "agree"}, "clean": {"rev-vdW-DF2": 4.49, "r²SCAN+rVV10": 5.12, "optB88-vdW": 4.56, "RPBE": 6.15}}, "rise_from_the_clean_face_eV": {"rev-vdW-DF2": 0.73, "r²SCAN+rVV10": 0.92, "optB88-vdW": 0.47, "RPBE": 0.63, "range": "0.45 eV, 65% of their mean size (0.45 eV without RPBE)", "signs": "agree"}, "in_rev-vdW-DF2": {"bonded": "C to 1 Si (×3)", "bonded_on_the_clean_face": "C to 1 Ni (×5)", "bonds_to_the_slab_Å": {"C1–Si(l)": [1.98], "C3–Si(l)": [1.94], "C5–Si(l)": [1.99]}, "own_bonds_Å": {"C1–C3": 1.55, "C3–C5": 1.58, "C5–C7": 1.49, "C1–C9": 1.49, "C7–C9": 1.34}, "bader_charge_e": -1.65, "bader_charges_e": {"C1": -0.55, "C3": -0.6, "C5": -0.53, "C7": -0.04, "C9": -0.05}, "work_function_eV": {"the_layer_alone": 4.84, "with_it": 4.38}, "structure_Å": "C1 0.00 0.00 3.55; H2 -0.77 -0.29 4.29; C3 -0.04 1.52 3.26; H4 -0.76 2.02 3.93; C5 1.39 2.09 3.62; H6 1.31 2.89 4.37; C7 2.11 0.89 4.15; H8 3.13 0.94 4.52; C9 1.37 -0.24 4.08; H10 1.72 -1.22 4.42; Si(l) -0.49 -1.12 1.99; Si(l) -0.80 1.78 1.49; Si(l) 2.43 2.99 2.18"}, "notes_on_the_results": {"doubts": ["(Cp)* moves an atom of the slab or the layer by 0.89 Å, so it doesn't simply lie on the face as that was cut."]}, "run_times": ["a search for a fragment's layers with the learned potential PET-MAD (97 atoms): 3,870 s on 16 vCPUs (AMD EPYC).", "anneals by molecular dynamics, and relaxations with a learned potential, and not DFT (88 atoms): 92 s on one shared H100.", "relaxations with a learned potential, and not DFT, 2 runs (88 to 98 atoms): 1 to 27 s each on one shared H100.", "rev-vdW-DF2 relaxation of a slab in our DFT code, 10 runs (88 to 98 atoms): 44 to 299 s each on 16 vCPUs (AMD EPYC, Intel Xeon).", "rev-vdW-DF2 single point on a slab in our DFT code, with a search for lower electronic states, 4 runs (88 to 98 atoms): 26 to 366 s each on 16 vCPUs (AMD EPYC).", "a search for a fragment's poses with the learned potential PET-MAD (98 atoms): 1,079 s on 16 vCPUs (Intel Xeon).", "r²SCAN+rVV10 single point on a slab in our DFT code, with a search for lower electronic states, 2 runs (88 to 98 atoms): 171 to 233 s each on 16 vCPUs (AMD EPYC, Intel Xeon).", "optB88-vdW single point on a slab in our DFT code, with a search for lower electronic states, 2 runs (88 to 98 atoms): 98 to 121 s each on 16 vCPUs (Intel Xeon).", "RPBE single point on a slab in our DFT code, with a search for lower electronic states, 2 runs (88 to 98 atoms): 87 to 111 s each on 16 vCPUs (Intel Xeon).", "rev-vdW-DF2 force constants of an adsorbate by finite differences in our DFT code, 2 runs (98 atoms): 506 to 540 s each on 16 vCPUs (AMD EPYC)."]}